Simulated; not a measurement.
{"series": "Capture at the (0/-1) level of Pb on a cation's site, in several hosts", "what_changes": "the host", "about": "These values are gathered from the members' own records, and the series may have further members that aren't given here. A pair of members is compared in the methods that have both. The methods disagree on it if two put it in opposite orders, each by more than any stated margin, and it's otherwise too close to tell if one is within that margin. Signs are counted likewise. A percentage is null where the mean size is within the margin. Agreement between methods doesn't show that they're right.", "quantities": [{"quantity": "the level above the valence band, in eV", "methods_and_checks": ["DFT, in supercells of 120 to 224 sites, with the screened hybrid HSE06, r²SCAN with 1/ε∞ of exact exchange (DD-r²SCAN), the middle-range hybrid HISS and plain r²SCAN. Each has its own band edges and its own curves, along the line between the two charges' minima. A small v is a vacancy. HSE06's levels passed their lab check, missing 55 measured ones, mostly in Si, Ge and GaN, by 0.13 eV on average (10% of the gap), while HISS's and r²SCAN's failed it. HSE06's differences within a host missed by 0.14 eV, nearly their own mean size, its only three in oxides were about 0.4 eV too shallow, and no gate oxide or silicon nitride was checked."], "members": [{"member": "Pb_Ga in wurtzite GaN", "note": "It's outside the gap in r²SCAN.", "HSE06": 3.1, "DD-r²SCAN": 3.34, "HISS": 3.53, "r²SCAN": 2.5}, {"member": "Pb_Ga in β-Ga₂O₃", "note": "It lies on site 2 of Ga's 2 kinds (6 O at a mean 2.00 Å in the crystal). 0 is never the stable charge.", "HSE06": 3.33, "DD-r²SCAN": 4.02, "HISS": 3.94, "r²SCAN": 2.5}, {"member": "Pb_Zr in monoclinic ZrO₂", "note": "-1 is never the stable charge.", "HSE06": 3.23, "DD-r²SCAN": 3.63, "HISS": 3.89, "r²SCAN": 2.48}, {"member": "Pb_Hf in monoclinic HfO₂", "note": "-1 is never the stable charge.", "HSE06": 3.36, "DD-r²SCAN": 3.81, "HISS": 4.03, "r²SCAN": 2.56}, {"member": "Pb_Si in β-Si₃N₄", "note": "-1 is never the stable charge.", "HSE06": 4.01, "DD-r²SCAN": 4.55, "HISS": 4.66, "r²SCAN": 3.24}, {"member": "Pb_Si in α-quartz SiO₂", "note": "Its own record has further notes.", "HSE06": 4.74, "DD-r²SCAN": 6.51, "HISS": 5.6, "r²SCAN": 3.71}, {"member": "Pb_Al in α-Al₂O₃", "HSE06": 4.31, "DD-r²SCAN": 5.37, "HISS": 4.93, "r²SCAN": 3.55}], "agreement": {"margin": 0.03, "all methods": {"on_each_member's_sign": {"agree": 7, "disagree": 0}, "on_each_pair's_order": {"agree": 17, "too_close_to_tell": 3}}, "DD-r²SCAN against HSE06": {"on_each_member's_sign": {"agree": 7, "disagree": 0}, "on_each_pair's_order": {"agree": 20, "disagree": 0}, "mean_difference": 0.736, "mean_absolute_difference_as_percent_of_the_mean_size": 19.7, "mean_absolute_difference_in_changes_between_members_as_percent_of_their_mean_size": 79.3}, "HISS against HSE06": {"on_each_member's_sign": {"agree": 7, "disagree": 0}, "on_each_pair's_order": {"agree": 20, "disagree": 0}, "mean_difference": 0.643, "mean_absolute_difference_as_percent_of_the_mean_size": 17.3, "mean_absolute_difference_in_changes_between_members_as_percent_of_their_mean_size": 18.7}, "r²SCAN against HSE06": {"on_each_member's_sign": {"agree": 7, "disagree": 0}, "on_each_pair's_order": {"agree": 17, "disagree": 0, "too_close_to_tell": 4}, "mean_difference": -0.791, "mean_absolute_difference_as_percent_of_the_mean_size": 21.2, "mean_absolute_difference_in_changes_between_members_as_percent_of_their_mean_size": 19.2}}}, {"quantity": "the mean of the two charges' relaxation energies, in eV", "methods_and_checks": ["DFT, in supercells of 120 to 224 sites, with the screened hybrid HSE06, r²SCAN with 1/ε∞ of exact exchange (DD-r²SCAN), the middle-range hybrid HISS and plain r²SCAN. Each has its own band edges and its own curves, along the line between the two charges' minima. A small v is a vacancy. These missed their lab check: 20 in HSE06, mostly in GaN, were too large by 0.17 eV on average (53% of their mean), as an offset and not a factor, though changes within a host were good to 28%."], "members": [{"member": "Pb_Ga in wurtzite GaN", "HSE06": 0.62, "DD-r²SCAN": 0.64, "HISS": 0.73, "r²SCAN": 0.51}, {"member": "Pb_Ga in β-Ga₂O₃", "note": "It lies on site 2 of Ga's 2 kinds (6 O at a mean 2.00 Å in the crystal). 0 is never the stable charge.", "HSE06": 1.04, "DD-r²SCAN": 1.14, "r²SCAN": 0.9}, {"member": "Pb_Zr in monoclinic ZrO₂", "note": "-1 is never the stable charge.", "HSE06": 1.13, "DD-r²SCAN": 1.18, "HISS": 1.28, "r²SCAN": 1.01}, {"member": "Pb_Hf in monoclinic HfO₂", "note": "-1 is never the stable charge.", "HSE06": 1.17, "r²SCAN": 1.06}, {"member": "Pb_Si in β-Si₃N₄", "note": "-1 is never the stable charge.", "HSE06": 0.98, "DD-r²SCAN": 1.02, "r²SCAN": 0.92}, {"member": "Pb_Si in α-quartz SiO₂", "note": "Its own record has further notes.", "HSE06": 1.43, "HISS": 1.62, "r²SCAN": 1.33}, {"member": "Pb_Al in α-Al₂O₃", "DD-r²SCAN": 1.4, "HISS": 1.43}]}, {"quantity": "the classical barrier to capturing an electron, in eV, where the level is in the gap and the curves give one under 2.5", "methods_and_checks": ["DFT, in supercells of 120 to 224 sites, with the screened hybrid HSE06, r²SCAN with 1/ε∞ of exact exchange (DD-r²SCAN), the middle-range hybrid HISS and plain r²SCAN. Each has its own band edges and its own curves, along the line between the two charges' minima. A small v is a vacancy. These missed their lab check: half of 16 in HSE06 were 0.12 to 2.3 eV where the measured activation energy is under 0.09, so a high one doesn't show that the real capture is slow."], "members": [{"member": "Pb_Ga in wurtzite GaN", "DD-r²SCAN": 0.03, "HISS": 0.01}, {"member": "Pb_Ga in β-Ga₂O₃", "note": "It lies on site 2 of Ga's 2 kinds (6 O at a mean 2.00 Å in the crystal). 0 is never the stable charge.", "HSE06": 0.01, "DD-r²SCAN": 0.04, "HISS": 0.01, "r²SCAN": 0.04}, {"member": "Pb_Zr in monoclinic ZrO₂", "note": "-1 is never the stable charge. DD-r²SCAN's rests on an extended curve."}, {"member": "Pb_Hf in monoclinic HfO₂", "note": "-1 is never the stable charge. HSE06's and HISS's rest on an extended curve."}, {"member": "Pb_Si in β-Si₃N₄", "note": "-1 is never the stable charge."}, {"member": "Pb_Si in α-quartz SiO₂", "note": "Its own record has further notes."}, {"member": "Pb_Al in α-Al₂O₃"}]}, {"quantity": "the classical barrier to capturing a hole, in eV, where the level is in the gap and the curves give one under 2.5", "methods_and_checks": ["DFT, in supercells of 120 to 224 sites, with the screened hybrid HSE06, r²SCAN with 1/ε∞ of exact exchange (DD-r²SCAN), the middle-range hybrid HISS and plain r²SCAN. Each has its own band edges and its own curves, along the line between the two charges' minima. A small v is a vacancy. These missed their lab check: half of 16 in HSE06 were 0.12 to 2.3 eV where the measured activation energy is under 0.09, so a high one doesn't show that the real capture is slow."], "members": [{"member": "Pb_Ga in wurtzite GaN", "note": "HSE06's rests on an extended curve."}, {"member": "Pb_Ga in β-Ga₂O₃", "note": "It lies on site 2 of Ga's 2 kinds (6 O at a mean 2.00 Å in the crystal). 0 is never the stable charge."}, {"member": "Pb_Zr in monoclinic ZrO₂", "note": "-1 is never the stable charge."}, {"member": "Pb_Hf in monoclinic HfO₂", "note": "-1 is never the stable charge."}, {"member": "Pb_Si in β-Si₃N₄", "note": "-1 is never the stable charge. HSE06's is over 2.5."}, {"member": "Pb_Si in α-quartz SiO₂", "note": "Its own record has further notes. HSE06's is over 2.5."}, {"member": "Pb_Al in α-Al₂O₃"}]}]}